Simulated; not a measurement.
{"series": "Responses to fields and strains: ZrO2 with n Ti on cation sites, in a cell of 32 formula units, as a (111) film at -2% strain", "what_changes": "the number n", "about": "These values are gathered from the members' own records, and the series may have further members that aren't given here. A pair of members is compared in the methods that have both. The methods disagree on it if two put it in opposite orders, each by more than any stated margin, and it's otherwise too close to tell if one is within that margin. Signs are counted likewise. A percentage is null where the mean size is within the margin. Agreement between methods doesn't show that they're right.", "quantities": [{"quantity": "the polar phase's static permittivity normal to the film", "methods_and_checks": ["DFT, for one domain at 0 K, from structures that the learned potential PET-MAD proposed. Each functional has its own relaxations. Against measurements, the static permittivity of stress-free cells in r²SCAN+rVV10 had errors of −31 to +145% (8 values) in HfO2 and its alloys and −11 to +27% (6 values) in ZrO2 and its alloys."], "members": [{"member": "n = 0 (Zr32O64)", "r²SCAN+rVV10": 25.0, "r²SCAN": 25.9, "PBEsol": 26.3, "LDA": 24.5}, {"member": "n = 2 (Zr30Ti2O64)", "r²SCAN+rVV10": 26.9, "r²SCAN": 27.9, "PBEsol": 28.2, "LDA": 26.2}, {"member": "n = 4 (Zr28Ti4O64)", "r²SCAN+rVV10": 28.8, "r²SCAN": 30.1, "PBEsol": 30.2, "LDA": 27.8}], "agreement": {"margin": 0.3, "all methods": {"on_each_member's_sign": {"agree": 3, "disagree": 0}, "on_each_pair's_order": {"agree": 3, "disagree": 0}}, "r²SCAN against r²SCAN+rVV10": {"on_each_member's_sign": {"agree": 3, "disagree": 0}, "on_each_pair's_order": {"agree": 3, "disagree": 0}, "mean_difference": 1.07, "mean_absolute_difference_as_percent_of_the_mean_size": 4.0, "mean_absolute_difference_in_changes_between_members_as_percent_of_their_mean_size": 10.5}, "PBEsol against r²SCAN+rVV10": {"on_each_member's_sign": {"agree": 3, "disagree": 0}, "on_each_pair's_order": {"agree": 3, "disagree": 0}, "mean_difference": 1.33, "mean_absolute_difference_as_percent_of_the_mean_size": 5.0, "mean_absolute_difference_in_changes_between_members_as_percent_of_their_mean_size": 2.6}, "LDA against r²SCAN+rVV10": {"on_each_member's_sign": {"agree": 3, "disagree": 0}, "on_each_pair's_order": {"agree": 3, "disagree": 0}, "mean_difference": -0.733, "mean_absolute_difference_as_percent_of_the_mean_size": 2.7, "mean_absolute_difference_in_changes_between_members_as_percent_of_their_mean_size": 13.2}}}, {"quantity": "the polar phase's e33, in C/m²", "methods_and_checks": ["DFT, for one domain at 0 K, from structures that the learned potential PET-MAD proposed. Each functional has its own relaxations. Signs are for an axis along the polarisation, as counted from the fluorite structure. This quantity wasn't checked against measurements in HfO2 or ZrO2."], "members": [{"member": "n = 0 (Zr32O64)", "r²SCAN+rVV10": -2.21, "r²SCAN": -1.94, "PBEsol": -2.08, "LDA": -2.4}, {"member": "n = 2 (Zr30Ti2O64)", "r²SCAN+rVV10": -2.28, "r²SCAN": -2.07, "PBEsol": -2.12, "LDA": -2.43}, {"member": "n = 4 (Zr28Ti4O64)", "r²SCAN+rVV10": -2.43, "r²SCAN": -2.49, "PBEsol": -2.22, "LDA": -2.47}], "agreement": {"margin": 0.015, "all methods": {"on_each_member's_sign": {"agree": 3, "disagree": 0}, "on_each_pair's_order": {"agree": 3, "disagree": 0}}, "r²SCAN against r²SCAN+rVV10": {"on_each_member's_sign": {"agree": 3, "disagree": 0}, "on_each_pair's_order": {"agree": 3, "disagree": 0}, "mean_difference": 0.14, "mean_absolute_difference_as_percent_of_the_mean_size": 7.8, "mean_absolute_difference_in_changes_between_members_as_percent_of_their_mean_size": 150.0}, "PBEsol against r²SCAN+rVV10": {"on_each_member's_sign": {"agree": 3, "disagree": 0}, "on_each_pair's_order": {"agree": 3, "disagree": 0}, "mean_difference": 0.167, "mean_absolute_difference_as_percent_of_the_mean_size": 7.2, "mean_absolute_difference_in_changes_between_members_as_percent_of_their_mean_size": 36.4}, "LDA against r²SCAN+rVV10": {"on_each_member's_sign": {"agree": 3, "disagree": 0}, "on_each_pair's_order": {"agree": 3, "disagree": 0}, "mean_difference": -0.127, "mean_absolute_difference_as_percent_of_the_mean_size": 5.5, "mean_absolute_difference_in_changes_between_members_as_percent_of_their_mean_size": 68.2}}}, {"quantity": "the polar phase's d33 with its plane clamped, in pm/V", "methods_and_checks": ["DFT, for one domain at 0 K, from structures that the learned potential PET-MAD proposed. Each functional has its own relaxations. Signs are for an axis along the polarisation, as counted from the fluorite structure. This quantity wasn't checked against measurements in HfO2 or ZrO2."], "members": [{"member": "n = 0 (Zr32O64)", "r²SCAN+rVV10": -3.53, "r²SCAN": -3.79, "PBEsol": -3.43, "LDA": -3.14}, {"member": "n = 2 (Zr30Ti2O64)", "r²SCAN+rVV10": -3.06, "r²SCAN": -3.44, "PBEsol": -2.84, "LDA": -2.54}, {"member": "n = 4 (Zr28Ti4O64)", "r²SCAN+rVV10": -3.93, "r²SCAN": -5.62, "PBEsol": -3.55, "LDA": -2.83}], "agreement": {"margin": 0.05, "all methods": {"on_each_member's_sign": {"agree": 3, "disagree": 0}, "on_each_pair's_order": {"agree": 2, "disagree": 1}}, "r²SCAN against r²SCAN+rVV10": {"on_each_member's_sign": {"agree": 3, "disagree": 0}, "on_each_pair's_order": {"agree": 3, "disagree": 0}, "mean_difference": -0.777, "mean_absolute_difference_as_percent_of_the_mean_size": 22.1, "mean_absolute_difference_in_changes_between_members_as_percent_of_their_mean_size": 164.4}, "PBEsol against r²SCAN+rVV10": {"on_each_member's_sign": {"agree": 3, "disagree": 0}, "on_each_pair's_order": {"agree": 3, "disagree": 0}, "mean_difference": 0.233, "mean_absolute_difference_as_percent_of_the_mean_size": 6.7, "mean_absolute_difference_in_changes_between_members_as_percent_of_their_mean_size": 32.2}, "LDA against r²SCAN+rVV10": {"on_each_member's_sign": {"agree": 3, "disagree": 0}, "on_each_pair's_order": {"agree": 2, "disagree": 1}, "mean_difference": 0.67, "mean_absolute_difference_as_percent_of_the_mean_size": 19.1, "mean_absolute_difference_in_changes_between_members_as_percent_of_their_mean_size": 81.6}}}, {"quantity": "the tetragonal phase's static permittivity normal to the film, with its fourfold axis at about 55° to the film's normal", "methods_and_checks": ["DFT, for one domain at 0 K, from structures that the learned potential PET-MAD proposed. Each functional has its own relaxations. Against measurements, the static permittivity of stress-free cells in r²SCAN+rVV10 had errors of −31 to +145% (8 values) in HfO2 and its alloys and −11 to +27% (6 values) in ZrO2 and its alloys."], "members": [{"member": "n = 0 (Zr32O64)", "r²SCAN+rVV10": 66.5, "r²SCAN": 67.0, "PBEsol": 71.1, "LDA": 49.6}, {"member": "n = 2 (Zr30Ti2O64)", "note": "Its own record lists a doubt. The tetragonal phase's ions don't respond linearly to fields of ±1 MV/cm in r²SCAN+rVV10, so its linear values may hold only for much smaller ones.", "r²SCAN+rVV10": 53.5, "r²SCAN": 53.2, "PBEsol": 57.4, "LDA": 50.1}, {"member": "n = 4 (Zr28Ti4O64)", "note": "In every method the tetragonal cell has distorted with the cell's own period, and only 61 to 75% of the Hf and Zr that could have eight bonds keep them. That can halve its permittivity.", "r²SCAN+rVV10": 49.7, "r²SCAN": 57.6, "PBEsol": 52.7, "LDA": 41.5}], "agreement": {"margin": 0.5, "all methods": {"on_each_member's_sign": {"agree": 3, "disagree": 0}, "on_each_pair's_order": {"agree": 1, "disagree": 1, "too_close_to_tell": 1}}, "r²SCAN against r²SCAN+rVV10": {"on_each_member's_sign": {"agree": 3, "disagree": 0}, "on_each_pair's_order": {"agree": 2, "disagree": 1}, "mean_difference": 2.7, "mean_absolute_difference_as_percent_of_the_mean_size": 5.1, "mean_absolute_difference_in_changes_between_members_as_percent_of_their_mean_size": 48.8}, "PBEsol against r²SCAN+rVV10": {"on_each_member's_sign": {"agree": 3, "disagree": 0}, "on_each_pair's_order": {"agree": 3, "disagree": 0}, "mean_difference": 3.83, "mean_absolute_difference_as_percent_of_the_mean_size": 6.8, "mean_absolute_difference_in_changes_between_members_as_percent_of_their_mean_size": 9.5}, "LDA against r²SCAN+rVV10": {"on_each_member's_sign": {"agree": 3, "disagree": 0}, "on_each_pair's_order": {"agree": 2, "disagree": 0, "too_close_to_tell": 1}, "mean_difference": -9.5, "mean_absolute_difference_as_percent_of_the_mean_size": 16.8, "mean_absolute_difference_in_changes_between_members_as_percent_of_their_mean_size": 80.4}}}, {"quantity": "the monoclinic phase's static permittivity normal to the film, with its long axis (when stress-free) at about 55° to the film's normal, its twofold axis at about 55° to the film's normal and the normal within its acute angle", "methods_and_checks": ["DFT, for one domain at 0 K, from structures that the learned potential PET-MAD proposed. Each functional has its own relaxations. Against measurements, the static permittivity of stress-free cells in r²SCAN+rVV10 had errors of −31 to +145% (8 values) in HfO2 and its alloys and −11 to +27% (6 values) in ZrO2 and its alloys."], "members": [{"member": "n = 2 (Zr30Ti2O64)", "note": "In every method the monoclinic cell lies 37 to 44% of the way from the pure phase to the tetragonal phase, so its permittivity can be far from an undistorted one's.", "r²SCAN+rVV10": 21.4, "r²SCAN": 21.5, "PBEsol": 22.3}, {"member": "n = 4 (Zr28Ti4O64)", "note": "In every method the monoclinic cell lies 34 to 40% of the way from the pure phase to the tetragonal phase, so its permittivity can be far from an undistorted one's.", "r²SCAN+rVV10": 25.6, "r²SCAN": 25.7, "PBEsol": 35.1}], "agreement": {"margin": 0.3, "all methods": {"on_each_member's_sign": {"agree": 2, "disagree": 0}, "on_each_pair's_order": {"agree": 1, "disagree": 0}}, "r²SCAN against r²SCAN+rVV10": {"on_each_member's_sign": {"agree": 2, "disagree": 0}, "on_each_pair's_order": {"agree": 1, "disagree": 0}, "mean_difference": 0.1, "mean_absolute_difference_as_percent_of_the_mean_size": 0.4, "mean_absolute_difference_in_changes_between_members_as_percent_of_their_mean_size": 0.0}, "PBEsol against r²SCAN+rVV10": {"on_each_member's_sign": {"agree": 2, "disagree": 0}, "on_each_pair's_order": {"agree": 1, "disagree": 0}, "mean_difference": 5.2, "mean_absolute_difference_as_percent_of_the_mean_size": 22.1, "mean_absolute_difference_in_changes_between_members_as_percent_of_their_mean_size": 204.8}}}]}